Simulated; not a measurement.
{"formula": "Bi3GaS6", "space_group": "Cmc2_1", "property": "point defect", "of": {"defect": "S on Ga's site"}, "method": {"name": "DD-RSH-CAM supercell at one k-point, with the atoms held where r²SCAN+rVV10 left them after a search in PBEsol, and corrected for its size", "program": "VASP 6.6.1, with our DFT code for the band gap and the permittivities, and pydefect 0.10.1 for the correction"}, "notes": ["Charges from +3 to −1 were calculated, in a supercell of 60 atoms whose images lie 10.9 Å apart. There, at one mean-value k-point, away from Γ, VASP relaxed 21 defect structures with PBEsol, and then, with r²SCAN+rVV10, the best at each charge that the defect held. A relaxation stops, often at its first step in the second functional, once it is predicted to gain under 4 meV more in the first or 8 meV in the second, and that gain is counted. One that runs out of steps may have up to 50 meV left. The size correction (after Kumagai and Oba) uses a static permittivity of 40 to 90 by axis.", "VASP then ran DD-RSH-CAM on six of the defect's structures and on the perfect cell, with the atoms held. Those are the states that were stable in r²SCAN or might become so, and the hybrid hasn't tested any other charge. The valence-band top is the perfect cell's highest level, moved by r²SCAN's step from its k-point to the true top, and the gap of 2.1 eV is DD-RSH-CAM's by our DFT code. These values leave out spin–orbit coupling, which narrows the ground state's gap by 0.51 eV. DD-RSH-CAM's share of exact exchange falls from 100% at short range to 9% at long range, which is the inverse of the crystal's electronic permittivity, and is half way between at 0.4 Å.", "Only the nearest neighbours are listed, so longer bonds may be left out.", "The remaining notes are on the crystal's structure and ground state.", "Without spin–orbit coupling, the gap in r²SCAN+rVV10 of a compound of Pb, Bi or Po can be far wider than the real one, as it is in PbTe and Bi₂Te₃.", "With spin–orbit coupling a gap in r²SCAN+rVV10 is usually too narrow, so it needn't be nearer the real one than the gap without."], "caution": "Some of these results are doubtful; see the notes after them.", "structure": {"cell": {"a": 10.984, "b": 13.597, "c": 6.538}, "sites": [["Bi", "4a", 0, 0.1019, 0], ["Bi", "8b", 0.1861, 0.3959, 0.0706], ["Ga", "4a", 0, 0.3022, 0.6146], ["S", "4a", 0, 0.2798, 0.2744], ["S", "4a", 0, 0.4553, 0.7572], ["S", "8b", 0.1608, 0.028, 0.2877], ["S", "8b", 0.1639, 0.2353, 0.7826]], "relaxed_in": "r²SCAN+rVV10", "starting_structure": "a calculated one from the Alexandria database"}, "values": {"host_band_gap_eV": 2.12, "stable_charges": [3, -1], "further_charges_may_be_stable": true, "transition_levels": [{"charges": "+3/-1", "above_valence_band_eV": 1.14, "below_conduction_band_eV": 0.98}]}, "ground_state": {"method": "r²SCAN+rVV10", "program": "our DFT code", "energy_above_hull_meV_per_atom": 34, "magnetic_order": "none"}, "notes_on_the_results": {"notes": ["As the Fermi level rises through the gap, the defect's charge goes from +3 to −1. (+3/−1) lies 1.14 eV above the valence-band top and 0.98 eV below the conduction-band bottom. It takes more than one electron at once (negative U), and there the charge +2 lies 0.49 eV higher, +1 lies 0.01 eV higher and 0 lies 0.24 eV higher.", "Counting from the valence-band top, the study from r²SCAN+rVV10's energies, in HSE06's gap of 2.1 eV, has (+3/+1) at 0.97 eV; (+1/−1) at 1.09 eV. That puts (+3/+1) 1.17 eV and (+1/−1) 1.05 eV below HSE06's conduction-band bottom.", "At a charge of +3, it has 3 S at 2.02 to 2.12 Å, where Ga had 4 S at 2.24 to 2.30 Å (of which 1 S is now 3.25 Å away), and lies 1.0 Å off the site, and one S atom has moved 1.8 Å off its site, and two S have formed a bond of 2.02 Å. At a charge of −1, it has 2 S at 2.07 Å, where Ga had 4 S at 2.24 to 2.30 Å (of which 2 S are now 2.89 to 3.24 Å away), and lies 1.1 Å off the site.", "At a charge of +3, DD-RSH-CAM leaves a force of 0.8 eV/Å, net of any in the perfect cell, on an atom, so that state might gain up to some tenths of an eV by relaxing."], "on_the_method": {"known_error": "This sort of defect wasn't checked systematically, but donors' levels deeper than 0.1 eV were 0.4 eV from measured ones on average, and anion vacancies' 0.2 eV."}}, "run_times": {"this_property": ["Our DFT code, r²SCAN DFPT permittivity and Born charges with their ground state (20 atoms, 36 k-points, further k-points of its own for the field's response): 52 s on 16 vCPUs (AMD EPYC).", "Our DFT code, RPA@r²SCAN dielectric matrix at one q-point with its ground state (20 atoms, 2 k-points, 2,037 empty bands, 150 eV screening cutoff): 2.1 min on 16 vCPUs (Intel Xeon).", "Our DFT code, DD-RSH-CAM single point (20 atoms, 36 k-points): 2.8 min on 32 vCPUs (Intel Xeon).", "Our DFT code, DD-RSH-CAM's screened stand-in single point with band energies (20 atoms, 36 k-points, bands at 6 k-points): 3.1 min on 32 vCPUs (Intel Xeon).", "Our DFT code, r²SCAN single point, 2 runs (20 atoms): 16 s (24 k-points) and 53 s (90 k-points) on 4 vCPUs (AMD EPYC).", "Our DFT code, r²SCAN single point with band energies, 2 runs (20 atoms, 24 k-points): 20 s (bands at 36 k-points) and 21 s (bands at 50 k-points) on 16 vCPUs (AMD EPYC).", "Our DFT code, r²SCAN single point with band energies (20 atoms, 24 k-points, bands at 7 k-points): 23 s on 4 vCPUs (AMD EPYC).", "Our DFT code, HSE06 single point with band energies (20 atoms, 36 k-points, bands at 6 k-points): 2.6 min on 32 vCPUs (Intel Xeon).", "Our DFT code, r²SCAN single point with band energies (20 atoms, 54 k-points, bands at 4 k-points): 37 s on 4 vCPUs (Intel Xeon).", "Our DFT code, r²SCAN DFPT Γ-point phonons, permittivity and Born charges with their ground state (20 atoms, 36 k-points, further k-points of its own for the field's response): 2.5 min on 16 vCPUs (Intel Xeon).", "Our DFT code, r²SCAN DFPT Γ-point phonons with their ground state (20 atoms, 120 k-points): 8.0 min on 16 vCPUs (Intel Xeon).", "pydefect, finite-size charge corrections, 30 runs: 1 to 3 s each on 4 vCPUs, summing to 60 s.", "Its runs, timed or not, include those on the perfect crystal, and the semilocal search for the defect's structures."]}}